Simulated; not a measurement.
{"formula": "Sn2GeSi", "space_group": "I-42d", "property": "lattice thermal conductivity", "of": {"temperature_K": 600}, "method": {"name": "the phonons' Boltzmann equation with three-phonon, four-phonon and isotope scattering, and wave-like tunnelling between branches, on forces from r²SCAN", "program": "The DFT code, phono3py 4.13 and FourPhonon 1.3, with our own scripts for the force constants", "known_error": "In our test of r²SCAN near 300 K on 44 crystals that are bonded in three dimensions, it lay typically 13% above single crystals' measured values and 50% above polycrystals', and one in ten was off by a factor of 2."}, "notes": ["Sn and Ge are ordered here on sites with like surroundings, over which a real sample may mix them at random. The conductivity is the ordered model's. Scattering by disorder is left out, so the disordered alloy's may be several times lower, above all where it mixes unlike masses.", "The conductivity is a mean over directions, for the perfect lattice as it is at 0 K, whether or not that survives to this temperature.", "The force constants were fitted to the forces in 140 randomly displaced supercells, with Born charges found by perturbation theory with r²SCAN.", "The strongest bonds set the cubic forces' share, which says little of a loosely held atom.", "The carriers' medians are weighted by the heat that each mode carries, and that of the free path needn't be the product of the other two. These medians follow whichever modes still carry the heat, so more scattering can raise them.", "Branches are counted from the lowest at each wavevector.", "The phonons' mesh has 1,210 wavevectors, and a listed mode's share of the heat is that of all its equivalent wavevectors together. The modes nearest Γ also stand for the longer waves that the mesh misses, so their shares, and those of the lowest frequencies, depend on the mesh. The four-phonon rates are sampled at random, so the lifetime and share of a mode that is scattered mostly that way can be far off.", "Tunnelling between branches is in the conductivity, and is left out of the shares of the heat and of the medians.", "The grains' walls are taken to scatter every phonon. The values by axis within one grain have the bulk crystal's tunnelling.", "Wavevectors q are in the reciprocal axes of the conventional cell.", "The values leave out spin–orbit coupling.", "The remaining notes are on the crystal's structure and ground state.", "The ground state's two gaps alone don't show whether spin–orbit coupling has inverted the bands.", "With spin–orbit coupling a gap in r²SCAN is usually too narrow, unless the bands are inverted, so it needn't be nearer the real one than the gap without."], "caution": "The crystal's structure or ground state is in some doubt; see the notes after the results.", "structure": {"cell": {"a": 6.071, "c": 12.134}, "sites": [["Sn", "8d", 0.2558, 0.25, 0.125], ["Ge", "4a", 0, 0, 0], ["Si", "4b", 0, 0, 0.5]], "relaxed_in": "r²SCAN", "starting_structure": "a calculated one from the Alexandria database"}, "values": {"conductivity_W_per_m_K": 25, "conductivity_by_axis_W_per_m_K": {"a": 26, "b": 26, "c": 24}, "isotopically_pure_conductivity_W_per_m_K": 26, "conductivity_in_100_nm_grains_W_per_m_K": 5.9, "conductivity_by_axis_within_one_100_nm_grain_W_per_m_K": {"a": 6.0, "b": 6.0, "c": 5.5}, "frequency_below_which_heat_is_carried_in_100_nm_grains_cm-1": {"50%": 56, "90%": 118}, "percent_of_heat_by_the_lowest_three_branches_in_100_nm_grains": 58, "lattice_thermal_diffusivity_mm2_per_s": 17, "isochoric_heat_capacity_MJ_per_m3_K": 1.45, "heat_carriers": {"median_free_path_nm": 870, "median_speed_km_per_s": 2.5, "median_lifetime_ps": 310, "percent_of_heat_capacity_that_carries_half_the_heat": 0.54}, "frequency_below_which_heat_is_carried_cm-1": {"50%": 35, "90%": 70}, "percent_of_heat_by_frequency_cm-1": {"0 to 30": 29, "30 to 40": 32, "40 to 50": 19, "50 to 60": 8, "60 to 70": 2, "70 to 80": 2, "80 to 90": 2, "90 to 100": 2, "over 100": 4}, "percent_of_heat_by_branch": {"1": 30, "2": 30, "3": 29, "4": 1, "5": 1, "6": 1, "7 to 24": 8}, "modes_that_carry_the_most_heat": [{"branch": 3, "at": "q = (1/11, 0, 1/5)", "equivalent_wavevectors": 8, "frequency_cm-1": 35, "speed_km_per_s": 4.5, "lifetime_ps": 460, "percent_of_heat": 7.4}, {"branch": 3, "at": "q = (1/11, 0, 0)", "equivalent_wavevectors": 4, "frequency_cm-1": 22, "speed_km_per_s": 4.4, "lifetime_ps": 560, "percent_of_heat": 4.6}, {"branch": 3, "at": "q = (1/11, 1/11, 0)", "equivalent_wavevectors": 4, "frequency_cm-1": 34, "speed_km_per_s": 4.6, "lifetime_ps": 540, "percent_of_heat": 4.2}, {"branch": 3, "at": "q = (0, 0, 1/5)", "equivalent_wavevectors": 2, "frequency_cm-1": 24, "speed_km_per_s": 4.3, "lifetime_ps": 710, "percent_of_heat": 3.3}, {"branch": 3, "at": "q = (1/11, 1/11, 1/5)", "equivalent_wavevectors": 8, "frequency_cm-1": 44, "speed_km_per_s": 4.8, "lifetime_ps": 210, "percent_of_heat": 3.3}, {"branch": 1, "at": "q = (2/11, 1/11, 1/5)", "equivalent_wavevectors": 16, "frequency_cm-1": 30, "speed_km_per_s": 2.4, "lifetime_ps": 440, "percent_of_heat": 3.0}, {"branch": 2, "at": "q = (2/11, 1/11, 1/5)", "equivalent_wavevectors": 16, "frequency_cm-1": 31, "speed_km_per_s": 2.1, "lifetime_ps": 470, "percent_of_heat": 2.5}, {"branch": 1, "at": "q = (2/11, 1/11, 0)", "equivalent_wavevectors": 8, "frequency_cm-1": 27, "speed_km_per_s": 2.6, "lifetime_ps": 510, "percent_of_heat": 2.1}], "heat_capacity_weighted_anharmonic_linewidth_percent_of_frequency": 1.0, "cubic_forces_at_classical_thermal_displacements_percent_of_harmonic": 22, "four_phonon_percent_of_heat_carrying_phonons_scattering": 35, "tunnelling_percent_of_conductivity": 1}, "ground_state": {"method": "r²SCAN", "program": "dft", "energy_above_hull_meV_per_atom": 91, "magnetic_order": "none"}, "notes_on_the_results": {"notes": ["The conductivity would be 59% higher without four-phonon scattering, and unchanged in the relaxation-time approximation.", "Our own correction for the longest sound waves, which phono3py's mesh samples poorly, gives 13% of the conductivity.", "Tunnelling isn't calculated again for the mean values without four-phonon scattering, with one isotope of each element and in grains, but is held at 0.19 W/(m K).", "By the fitted force constants, the lowest optical mode at Γ is 62 cm⁻¹, moving the atoms mostly perpendicular to c, with 71% of its kinetic energy on Sn and 24% on Ge; and the lowest mode of the waves that double the cell, at q = (1/2, 1/2, 0), is 50 cm⁻¹, moving the atoms mostly perpendicular to c, with 71% of its kinetic energy on Sn and 23% on Ge.", "A separate calculation of its harmonic spectrum, by frozen waves, found no imaginary mode at its own wavevectors.", "The remaining notes are on the crystal's structure and ground state.", "In r²SCAN, a gap as narrow as this crystal's is often half the real one, or less."]}, "run_times": {"this_property": ["Drawing of randomly displaced supercells: 1 s on 4 vCPUs (AMD EPYC).", "r²SCAN single point, 144 runs: from 11 s (32 atoms, 16 k-points) to 74 s (40 atoms, 60 k-points) on 16 vCPUs (AMD EPYC), summing to 53 min.", "r²SCAN DFPT permittivity and Born charges with their ground state (8 atoms, 200 k-points, further k-points of its own for the field's response): 2.3 min on 16 vCPUs (AMD EPYC).", "phono3py and FourPhonon, phonon Boltzmann transport with three-phonon scattering and randomly sampled four-phonon processes, after a fit of force constants to given forces (8 atoms, 1,210 three-phonon q-points): 2.9 min on 16 vCPUs (Intel Xeon).", "Together these used 16 vCPU-hours."]}}